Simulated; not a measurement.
{"formula": "EuNiO3", "space_group": "Pnma", "property": "magnetic moments under pressure", "method": {"name": "r²SCAN+U (U = 2.4 eV on Ni), from cells of slightly less and more volume with the shape and atoms relaxed, at 0 K", "program": "dft", "known_error": "In our tests of r²SCAN on three strongly magnetic metals, the net moment's fall with pressure was within 12% of the measured one in two of them, but three times too small in YFe₂, and in 29 crystals whose d ln m/d ln V was 1 or more, another meta-GGA found no magnetic order in half, and typically differed by a factor of two in the rest."}, "notes": ["The remaining notes are on the crystal's structure and ground state.", "r²SCAN can make the volume of a compound of divalent Eu 5% too small. It also binds trivalent Eu too weakly, by about 0.6 eV for each Eu atom beyond its usual error, in our test against measurement.", "r²SCAN+U can choose the wrong magnetic order, or give one to a crystal that really has none."], "caution": "The crystal's structure or ground state is in some doubt; see the notes after the results.", "structure": {"cell": {"a": 5.372, "b": 7.586, "c": 5.332}, "sites": [["Eu", "4c", 0.0433, 0.25, 0.4946], ["Ni", "4a", 0, 0, 0], ["O", "4c", 0.4876, 0.25, 0.5744], ["O", "8d", 0.2001, 0.537, 0.7007]], "relaxed_in": "r²SCAN+U (U = 2.4 eV on Ni)", "starting_structure": "a calculated one from the Materials Project"}, "values": {"log_moment_slope_with_log_volume": 0.36, "hydrostatic_bulk_modulus_GPa": 172}, "measured": ["Measured: bulk modulus 195 GPa (distorted perovskite, refined as orthorhombic Pbnm, 8 K, synchrotron powder XRD)."], "ground_state": {"method": "r²SCAN+U", "program": "dft", "energy_above_hull_meV_per_atom": 0, "magnetic_order": "ferromagnetic"}, "notes_on_the_results": {"notes": ["With 2% less and more volume (steps of 0.02 in ln V), and the shape and atoms relaxed, in the same magnetic order, the pressure changes by +3.61 and −3.28 GPa, which is a bulk modulus of 172 GPa. Each 1% of volume changes a by 0.48%, b by 0.24% and c by 0.28%.", "The integral of the spin density's size, which is 1.57 μB per atom, changes by −0.70% when squeezed and by +0.73% when stretched, so d ln m/d ln V is 0.36. The net moment doesn't change.", "The remaining notes are on the crystal's structure and ground state.", "Learned potentials relaxed some other structures of this formula and put them higher, and DFT didn't calculate them, so one may still be lower.", "Its Eu has a moment of about 6 μB, which marks it as trivalent, or nearly so. The real trivalent ion has no moment in its ground state, since its orbital moment, which is left out here, cancels its spin. r²SCAN+U also puts its one empty majority-spin 4f level at or just above the Fermi level, which closes any real gap or makes it far too narrow.", "r²SCAN puts europium's filled 4f states too high, which often closes a gap, and then makes its magnetic order unreliable. In that functional the crystal's electrons nearly fill whole bands, so the real one may well be a semiconductor."]}, "run_times": {"this_property": ["r²SCAN+U relaxation in a fixed cell, 6 runs (20 atoms, 392 k-points, spin-polarised): from 57 s to 2.4 min (both of those: 4 steps) on 16 vCPUs, summing to 8.9 min."]}}